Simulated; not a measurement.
{"formula": "K4InO3", "space_group": "P-1", "property": "spin–orbit splittings at the band edges", "method": {"name": "r²SCAN with spin–orbit coupling", "program": "dft", "known_error": "In our tests on 11 semiconductors with no atom heavier than tellurium, r²SCAN's split-off energies were typically 5% under the measured ones (in Carrier and Wei, arXiv:cond-mat/0403409), while its gaps are usually too narrow, and its spin splittings have had only one test against measurement (Sakano et al., arXiv:1205.3005)."}, "notes": ["The bands, and so the gap, were made self-consistent with spin–orbit coupling, with no atom moved.", "The crystal has an inversion, which with time reversal keeps every level twofold, so no band's spins are split.", "Coordinates of k are in the reciprocal axes of the conventional cell.", "The remaining notes are on the crystal's structure and ground state.", "The gap of an oxide of Zn, Cd, In or tetravalent Sn in r²SCAN is often half the real one."], "values": {"r²SCAN_gap_without_the_coupling_eV": 2.05, "r²SCAN_gap_with_the_coupling_eV": 2.05, "valence_top_at": "zone-boundary point k = (0.5, 0.5, 0.5)", "conduction_bottom_at": "zone-boundary point k = (0, 0, 0.5)", "valence_spin_splitting_meV": 0, "valence_spin_splitting_coefficient_α_eV_Å": 0, "conduction_spin_splitting_meV": 0, "conduction_spin_splitting_coefficient_α_eV_Å": 0}, "structure": {"cell": {"a": 6.759, "b": 6.973, "c": 8.93, "alpha": 69.06, "beta": 82.29, "gamma": 60.71}, "sites": [["K", "2i", 0.0947, 0.4087, 0.1934], ["K", "2i", 0.2507, 0.9935, 0.0082], ["K", "2i", 0.2888, 0.1235, 0.6199], ["K", "2i", 0.2871, 0.7363, 0.4134], ["In", "2i", 0.3909, 0.5787, 0.8372], ["O", "2i", 0.0677, 0.8781, 0.7925], ["O", "2i", 0.3518, 0.3149, 0.8039], ["O", "2i", 0.4259, 0.3293, 0.3597]], "relaxed_in": "r²SCAN", "starting_structure": "a guess, made by putting other elements into another crystal's structure, and relaxing or resizing it with learned potentials"}, "ground_state": {"method": "r²SCAN", "program": "dft", "energy_above_hull_meV_per_atom": 5, "magnetic_order": "none"}, "notes_on_the_results": {"notes": ["Without the coupling, neither edge is a threefold level that lies clear of the other bands, so no split-off energy is given."]}, "run_times": {"this_property": ["r²SCAN+SOC single point with band energies (16 atoms, 32 k-points, with a search for the band edges over many further k-points): 33 s on 16 vCPUs (Intel Xeon)."]}}